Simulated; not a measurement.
{"formula": "TiPtSn", "space_group": "F-43m", "property": "relaxed structure and ground state", "method": {"name": "r²SCAN+D3", "program": "dft", "in_general": "The crystal is relaxed with density functional theory in a plane-wave PAW code, using r²SCAN+D3, with spin. That is r²SCAN, a meta-GGA functional, with the D3(BJ) correction for dispersion forces. DFT starts from a learned potential's guess (PET-MAD or PET-OMat) where that lies near the starting structure, and from the starting structure too where the guess goes far. A few collinear magnetic orders are tried wherever a moment survives, and the relaxation keeps the starting symmetry unless such an order lowers it. All this is at 0 K, for perfectly ordered crystals, without zero-point energy, spin–orbit coupling or a Hubbard U. D3 adds an attraction between pairs of atoms, whose strength goes by their elements and their numbers of neighbours. It is used with Becke–Johnson damping and without its three-body term. D4 has one, but its pair terms differ too, since they depend on charges and have other fitted numbers. In the binding between layers, chains or molecules, that difference outweighed the triples in about half of 38 crystals that we compared. For some elements the pairs' strength can change abruptly with the number of neighbours, which put steps of up to 75 meV per atom in the energies of their measured crystals as we scaled the cells. Such steps turned up with Cr, Mn, Fe, Co, Ni, Ge, Mo, Tc, Ru, Pd, In, Sn, W, Re, Tl and Pb, though seldom with some of them."}, "notes": ["The dispersion term of r²SCAN+D3 can change abruptly with an atom's number of neighbours. As we scaled measured crystals' cells, this put steps of up to 6 meV per atom in the energies of some with Sn. We didn't check this crystal or its elements' references for such a step. One could make its cell and energy wrong."], "structure": {"cell": {"a": 6.16}, "sites": [["Ti", "4a", 0, 0, 0], ["Pt", "4c", 0.25, 0.25, 0.25], ["Sn", "4b", 0.5, 0.5, 0.5]], "relaxed_in": "r²SCAN+D3", "starting_structure": "a measured one from the Crystallography Open Database", "before_relaxation": {"space_group": "F-43m", "cell": {"a": 6.16}, "sites": [["Ti", "4a", 0, 0, 0], ["Pt", "4c", 0.25, 0.25, 0.25], ["Sn", "4b", 0.5, 0.5, 0.5]]}}, "values": {"volume_Å3_per_atom": 19.47, "density_g_per_cm3": 10.28, "formation_energy_eV_per_atom": -0.93, "band_gap_eV": 0.99, "least_direct_gap_eV": 1.7, "magnetic_order": "none"}, "measured": ["Measured at an unlisted temperature: a = 6.160 Å (Palstra et al., Journal of Magnetism and Magnetic Materials 67, 331, 1987; COD 1522660). The relaxed volume is the same."], "notes_on_the_results": {"notes": ["Relaxed TiPtSn: space group F-43m, 3 atoms in the primitive cell, 19.47 Å³ per atom, 10.28 g/cm³", "Neighbours: Ti has 4 Pt at 2.67 Å and 6 Sn at 3.08 Å. Pt has 4 Ti at 2.67 Å and 4 Sn at 2.67 Å. Sn has 4 Pt at 2.67 Å and 6 Ti at 3.08 Å.", "Formation energy: −0.930 eV per atom, from ω-Ti (space group P6/mmm; r²SCAN+D3 puts this form 22 meV per atom lower than hcp Ti), fcc Pt (space group Fm-3m) and grey Sn (space group Fd-3m).", "Magnetism: no moments survive from a start with parallel spins.", "Band gap (r²SCAN+D3): 0.99 eV, indirect, from Γ to X. The least direct gap is 1.70 eV, at a point near k = (0.29, 0.29, 0). Here k is in the reciprocal axes of the conventional cell."]}, "run_times": {"this_calculation": ["r²SCAN+D3 single point, 2 runs (3 atoms): 5 s (6×6×6 k-mesh, spin-polarised) and 6 s (9×9×9 k-mesh) on 4 vCPUs (Intel Xeon).", "r²SCAN+D3 relaxation (3 atoms, 7×7×7 k-mesh, 5 steps): 14 s on 4 vCPUs (Intel Xeon).", "r²SCAN+D3 single point with band energies, 2 runs (3 atoms, 6×6×6 k-mesh): 7 s (bands at 46 k-points) and 7 s (bands at 15 k-points) on 4 vCPUs (Intel Xeon).", "s-dftd3, D3 dispersion energies at several volumes (3 atoms): 1 s on 4 vCPUs (AMD EPYC).", "Together these used 2.7 vCPU-minutes."]}}